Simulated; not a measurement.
{"formula": "BiSb7Te12", "space_group": "C2/m", "property": "band gap", "method": {"name": "HSE06, without phonons or spin–orbit coupling", "program": "dft", "known_error": "In our tests on 56 compounds of Tl, Pb or Bi, HSE06 without spin–orbit coupling missed the measured gap by 0.5 eV on average, and was usually too wide."}, "notes": ["Whether the gap is direct is left open, since the calculated cell is nearly 8 copies of a smaller one, whose bands it folds together.", "Spin–orbit coupling, which is left out, may narrow or close this gap.", "In our tests on 266 insulators with bismuth, it took 0.45 eV off the gap in the median, and up to 1.7.", "The remaining notes are on the crystal's structure and ground state.", "The ground state's band edges weren't searched for again with spin–orbit coupling, so its gap with that may be too wide. The ground state's two gaps alone don't show whether spin–orbit coupling has inverted the bands."], "structure": {"cell": {"a": 14.898, "b": 17.192, "c": 11.474, "beta": 115.62}, "sites": [["Bi", "4i", 0.1035, 0, 0.8066], ["Sb", "4i", 0.3949, 0, 0.1879], ["Sb", "8j", 0.1004, 0.2498, 0.8055], ["Sb", "8j", 0.146, 0.375, 0.1919], ["Sb", "8j", 0.1477, 0.1257, 0.1908], ["Te", "2a", 0, 0, 0], ["Te", "2b", 0, 0.5, 0], ["Te", "4g", 0, 0.2499, 0], ["Te", "4i", 0.2198, 0, 0.6411], ["Te", "4i", 0.2852, 0, 0.3531], ["Te", "8j", 0.0341, 0.3754, 0.3547], ["Te", "8j", 0.0393, 0.1284, 0.3591], ["Te", "8j", 0.215, 0.2503, 0.6455], ["Te", "8j", 0.2491, 0.3741, -0.0004]], "relaxed_in": "r²SCAN+rVV10", "starting_structure": "an ordered model of a disordered alloy, made by putting other elements into a structure from the Materials Project or the Crystallography Open Database and relaxing it with the learned potential PET-OMat"}, "values": {"band_gap_eV": 0.48, "gap_type": null, "least_direct_gap_eV": null, "band_gap_with_spin_orbit_eV": null}, "ground_state": {"method": "r²SCAN+rVV10", "program": "dft", "energy_above_hull_meV_per_atom": 0, "band_gap_eV": 0.32, "band_gap_with_spin_orbit_eV": 0.18, "magnetic_order": "none"}, "notes_on_the_results": {"notes": ["HSE06 with spin–orbit coupling gave no result. By the plan of the DFT code, the quick way to the hybrid's levels with spin–orbit coupling needs more memory than this cell's run had here, and no run with more gave a result. Another build or program may need far less."]}, "run_times": {"this_property": ["HSE06 single point with band energies, 2 runs (40 atoms): 1.9 min (9 k-points, bands at 3 k-points) and 2.8 min (4 k-points, bands at 8 k-points) on 32 vCPUs.", "HSE06+SOC single point (40 atoms, 9 k-points): 8.7 min on 32 vCPUs (AMD EPYC).", "The DFT code, check of an input that wasn't run, unfinished: 36 s on 32 vCPUs (AMD EPYC).", "r²SCAN single point (40 atoms, 8 k-points): 31 s on 4 vCPUs (Intel Xeon).", "r²SCAN single point (40 atoms, 36 k-points): 30 s on 16 vCPUs (AMD EPYC).", "r²SCAN single point with band energies, 4 runs (40 atoms, 3×3×3 k-mesh): from 37 s (bands at 30 k-points) to 77 s (bands at 59 k-points) on 16 vCPUs (AMD EPYC), summing to 3.2 min.", "r²SCAN+SOC single point with band energies (40 atoms, 12 k-points, with a search for the band edges over many further k-points): 2.9 min on 16 vCPUs (AMD EPYC).", "Together these used 9.3 vCPU-hours.", "Of these, the runs added for a study of the band edges with spin–orbit coupling (methods run: r²SCAN, r²SCAN+SOC) used 1.8 vCPU-hours.", "A calculation may also rest on runs that weren't added for it."]}}